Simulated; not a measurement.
{"property": "XPS core-level shifts at a defect", "host": "Hf₀.₅Zr₀.₅O₂ in hafnia's polar orthorhombic form, with Hf and Zr in alternate (001) planes", "formula": "HfZrO4", "space_group": "Pc", "defect": "Sc on a site of Hf next to Si on a site of Hf", "symbol": "Sc_Hf–Si_Hf(-1)", "charge": -1, "series": ["Core-level shifts of Si in Hf₀.₅Zr₀.₅O₂ in hafnia's polar orthorhombic form, with Hf and Zr in alternate (001) planes", "Core-level shifts of Sc in Hf₀.₅Zr₀.₅O₂ in hafnia's polar orthorhombic form, with Hf and Zr in alternate (001) planes", "Core-level shifts of the host's atoms around a guest on a site of Hf next to Si on a site of Hf in Hf₀.₅Zr₀.₅O₂ in hafnia's polar orthorhombic form, with Hf and Zr in alternate (001) planes"], "method": "Every value is calculated by DFT, and not measured, in the plane-wave PAW program VASP 6.6.1. The cell has 144 sites, on a lattice from r²SCAN in our DFT code, with one mean-value k-point, a cutoff of 410 eV and the PAW files Hf_sv_GW, O, Sc_sv, Si_GW and Zr_sv. The start is the lowest state of this charge in an earlier search of many sites, shapes and spins, in r²SCAN and HSE06. Its relaxation is in the meta-GGA r²SCAN, as a closed shell. That state's bonds, charges and core levels are used to choose at most three atoms, within 5.5 Å of the defect. On that structure, r²SCAN, the screened hybrid HSE06 and the GGA PBEsol give each one's binding energy as the difference of two total energies (ΔSCF), without and with a whole core hole. Its electron leaves the cell, the valence electrons relax, and the atoms and the other core electrons are held. The hole has no spin, and there is no spin–orbit coupling. Such an energy holds a constant of the PAW file, so only its shift is given, from a reference in the same supercell. Our own code aligns each cell with the perfect one by its far atoms' core levels, and takes out the potential of a charged defect's images, as Kumagai and Oba's point charges (Phys. Rev. B 89, 195205) in the crystal's calculated static permittivity. Bader charges are from critic2, with the smooth valence density summed in the whole density's basins, so they can differ from all-electron ones. The warm-ups start from neutral atoms' density, which in a charged cell draws a harmless warning from VASP's mixer (BRMIX).", "definitions": "A positive shift is to a higher binding energy. It's that between two peaks of one sample, with one Fermi level, in the limit of few defects. A defect that moves the Fermi level also moves all the peaks together, which isn't counted. A charged defect's own potential is counted, with no screening by free carriers or by a nearby defect of the other sign. The initial-state part is from the Kohn–Sham core level in the ground state, and the screening part is the rest, which is negative where the electrons screen the hole better than at the reference. The final state is the one that an SCF with a closed shell reached, and there are no satellites, widths or intensities. Few atoms lie beside a dilute defect, so a shift doesn't show that its peak could be seen. A small v is a vacancy.", "lab_check": "This method missed its lab check, whose mark was a mean miss of 25%. On 36 shifts of a host's atom with one or two known bonds changed, r²SCAN's mean miss was 0.63 eV, or 56% of the measured shifts' mean size (59% in HSE06 and 52% in PBEsol). Of the 34 that were measured at 0.3 eV or more, it gave 33 the right sign and 1 almost no shift, but it gave the smaller shift of Si–H in silicon the wrong sign. All are lines of O, C, Si, Ge or As, so no metal's line was checked, and none was measured at a lone defect in a bulk crystal. They are of the same bond at a surface, at an interface or in a film, where its strain, screening and charge differ. Our shift was too large in 13 of the 14 where our defect was charged (mostly O–H), and too small in 15 of the 22 where it was neutral. On 6 shifts between two forms of a guest, mostly in heavily doped or implanted samples, r²SCAN's mean miss was 2.55 eV (89%), with every sign right. Most of that miss is from two shifts in SiO₂ between forms of opposite charge, which it made about 2.5 times too large.", "known_error": "In our tests in r²SCAN, a cell about twice as large moved 35 shifts at 16 charged defects by a mean 0.02 eV (1.5% of their mean size) and at most 0.08, and 12 shifts at 6 neutral ones by a mean 0.04 eV (6%) and at most 0.15, at a deep defect in silicon. A cutoff of 600 eV with harder PAW files for the light elements moved 20 shifts by a mean 0.01 eV (0.7%). Like atoms' core levels in the perfect cells differ by up to 0.04 eV, and mostly by under 0.01, so a shift of under 0.1 eV means little. Searching 61 defects again, with three times the random moves, found a lower state at 7 of their 183 stable charges (4%).", "notes": ["In our tests on a few gas molecules, the frozen core of this PAW file for Si made Si 2p shifts about 10% larger than all-electron ΔSCF's in PySCF with bonds to F or Cl, and about 20% with bonds to O."], "lines": [{"line": "Si 2p", "atom": "Si1", "which": "the defect's own Si", "neighbours_in_r²SCAN": "4 O at 1.65 to 1.69 Å", "Bader_charge_in_r²SCAN_e": 3.15, "against": "the line of Si_Hf(0) in the same crystal", "shift_eV": {"r²SCAN": -0.25, "HSE06": -0.25, "PBEsol": -0.25}, "agreement_between_methods": "The three methods agree on the sign. They span 0.00 eV, or 0% of their mean size.", "parts_in_r²SCAN_eV": {"initial_state": -0.14, "screening": -0.11}, "alignment_and_images_included_in_r²SCAN_eV": -0.2, "reference_sites_in_r²SCAN": [{"neighbours": "4 O at 1.62 to 1.71 Å and 1 Zr at 2.93 Å", "Bader_charge_e": 3.17}]}, {"line": "Sc 2p", "atom": "Sc2", "which": "the defect's own Sc", "neighbours_in_r²SCAN": "6 O at 2.06 to 2.23 Å", "Bader_charge_in_r²SCAN_e": 2.1, "against": "the line of Sc_Hf(-1) in the same crystal", "shift_eV": {"r²SCAN": -0.13, "HSE06": -0.13, "PBEsol": -0.11}, "agreement_between_methods": "The three methods agree on the sign. They span 0.02 eV, or 16% of their mean size.", "parts_in_r²SCAN_eV": {"initial_state": -0.17, "screening": 0.04}, "alignment_and_images_included_in_r²SCAN_eV": -0.05, "reference_sites_in_r²SCAN": [{"neighbours": "7 O at 2.07 to 2.33 Å", "Bader_charge_e": 2.12}]}, {"line": "O 1s", "atom": "O8", "which": "the O whose bonds the defect changes most, or one of several such, which is on or near a site of its own, 2.1 Å from the nearest part of the defect", "neighbours_in_r²SCAN": "2 Zr at 2.05 to 2.15 Å, 1 Sc at 2.06 Å and 1 Si at 2.66 Å", "Bader_charge_in_r²SCAN_e": -1.29, "against": "the line of O on the same kind of site in the perfect crystal", "shift_eV": {"r²SCAN": -0.93, "HSE06": -0.98, "PBEsol": -0.88}, "shift_from_the_mean_line_of_all_its_sites_eV": {"r²SCAN": -0.72, "HSE06": -0.75, "PBEsol": -0.66}, "agreement_between_methods": "The three methods agree on the sign. They span 0.10 eV, or 11% of their mean size.", "parts_in_r²SCAN_eV": {"initial_state": -0.79, "screening": -0.14}, "alignment_and_images_included_in_r²SCAN_eV": -0.25, "reference_sites_in_r²SCAN": [{"is_this_atom's": true, "share": 0.25, "neighbours": "2 Hf at 2.12 to 2.24 Å and 2 Zr at 2.15 to 2.26 Å", "Bader_charge_e": -1.34, "shift_from_the_mean_eV": 0.21}, {"share": 0.25, "neighbours": "2 Hf at 2.13 to 2.25 Å and 2 Zr at 2.13 to 2.26 Å", "Bader_charge_e": -1.34, "shift_from_the_mean_eV": 0.23}, {"share": 0.25, "neighbours": "2 Hf at 2.04 to 2.13 Å and 1 Zr at 2.17 Å", "Bader_charge_e": -1.32, "shift_from_the_mean_eV": -0.22}, {"share": 0.25, "neighbours": "2 Zr at 2.04 to 2.16 Å and 1 Hf at 2.13 Å", "Bader_charge_e": -1.32, "shift_from_the_mean_eV": -0.22}]}], "structure_in_r²SCAN": {"shape": "One Si lies 0.64 Å from a 7-fold site of Hf, with 4 O at 1.65 to 1.69 Å. One Sc lies on a 7-fold site of Hf, with 6 O at 2.06 to 2.23 Å. Those two atoms are 3.73 Å apart.", "largest_force_eV_per_Å": 0.03, "triplet_above_the_closed_shell_at_this_structure_and_k_point_eV": 4.58, "nearest_and_most_shifted_atoms": {"columns": "atom, x, y and z (Å from the defect's middle), Bader charge (e), and initial-state shift (eV; Hf 4f, O 1s, Sc 2p, Si 2p and Zr 3d) from its own site in the perfect crystal, or for one of the defect's own atoms from its reference", "rows": ["Si1 -1.161 -1.452 -0.143 +3.15 -0.14", "Sc2 1.162 1.452 0.143 +2.10 -0.17", "O3 -2.337 -2.449 -0.730 -1.51 +0.37", "O4 0.250 -2.129 -0.740 -1.47 +0.39", "O5 -1.002 -1.908 1.470 -1.51 +0.40", "O6 -0.866 -0.087 -1.100 -1.49 -0.04", "O7 0.152 3.002 -0.765 -1.34 -0.23", "O8 -0.188 0.498 1.378 -1.29 -0.79", "O9 1.701 2.453 1.897 -1.31 -0.30", "O10 2.852 2.467 -0.752 -1.32 -0.29", "O11 2.094 0.029 -1.221 -1.36 -0.28", "O12 2.428 0.041 1.324 -1.33 -0.22", "O13 -2.985 0.058 1.263 -1.30 -0.71", "O14 -3.387 0.276 -1.391 -1.26 -0.78", "Zr15 0.800 -0.974 -2.511 +2.66 -0.11", "O16 -0.997 3.117 1.830 -1.33 -0.24", "Zr17 -4.492 -0.959 -2.522 +2.66 -0.38", "Hf18 -4.192 1.388 0.057 +2.65 -0.51"]}, "references": {"Sc_Hf(-1)": "One Sc lies on a 7-fold site of Hf, with 7 O at 2.07 to 2.33 Å.", "Si_Hf(0)": "One Si lies between the sites, with 4 O at 1.62 to 1.71 Å and 1 Zr at 2.93 Å. A 7-fold site of Hf is empty, 1.30 Å from the Si."}, "primitive_cell_Å": ["0.0000 5.0511 0.0000", "-0.0077 0.0000 5.0781", "5.2654 0.0000 -0.0080"], "supercell_matrix": [[-2, 1, -1], [1, -2, -1], [-1, -2, 1]], "nearest_image_Å": 12.5}, "run_times": ["r²SCAN relaxation in VASP, with core levels and a triplet's single point, 3 runs (144 atoms): 912 to 953 s each on 16 vCPUs (AMD EPYC, Intel Xeon).", "r²SCAN relaxation of the perfect cell in VASP, with core levels (144 atoms): 748 s on 16 vCPUs (AMD EPYC).", "r²SCAN single point in VASP, and its Bader charges in critic2, 4 runs (144 atoms): 155 to 280 s each on 16 vCPUs (AMD EPYC, Intel Xeon).", "r²SCAN single points without a core hole and with each, in VASP, from a semilocal warm-up, 4 runs (144 atoms): 381 to 1,974 s each on 16 vCPUs (AMD EPYC).", "HSE06 single point without a core hole, in VASP, from a semilocal warm-up, 4 runs (144 atoms): 1,209 to 2,037 s each on 16 vCPUs (AMD EPYC, Intel Xeon).", "HSE06 single point with a core hole, in VASP, from a semilocal warm-up, 9 runs (144 atoms): 953 to 1,686 s each on 16 vCPUs (AMD EPYC, Intel Xeon).", "PBEsol single points without a core hole and with each, in VASP, from a semilocal warm-up, 4 runs (144 atoms): 263 to 766 s each on 16 vCPUs (AMD EPYC, Intel Xeon).", "PBEsol single point without a core hole, in VASP, from a semilocal warm-up (144 atoms): 122 s on 16 vCPUs (AMD EPYC)."]}